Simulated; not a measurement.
{"formula": "Zr13S24", "space_group": "P-1", "property": "relaxed structure and formation energy", "method": {"name": "r²SCAN", "program": "dft", "known_error": "On compounds other than oxides and halides in our tests, it missed measured formation enthalpies by 0.06 eV per atom and volumes by 1.6% on average. Its competing phases and elements may have used any of our builds. Put on one zero, their energies agreed within 0.13 meV per atom in nine of ten, but about one magnetic run in fifty ended in another state."}, "notes": ["A learned potential took the relaxation's first steps, and DFT finished it. No distortion of lower symmetry was looked for, except any that an order of spins or orbitals brings, so the crystal may be unstable against one.", "The hull is built from a list of measured and predicted phases of these elements, in the same method. Most of those were relaxed by a learned potential and then loosely by DFT, which in a few left the potential's cell as it was.", "In our tests the cohesive energies of 22 transition metals missed by 0.4 eV per atom on average, and a compound carries its elements' errors in proportion.", "The states at the Fermi level are averaged over about 0.1 eV.", "A label such as Zr1 counts that element's sites, in the structure's order.", "The formation energy is relative to ω-Zr (lower in r²SCAN than its usual form) and orthorhombic S₈.", "Our list of phases has no other structure of this formula, so none was compared."], "values": {"formation_energy_eV_per_atom": -1.799, "energy_above_hull_meV_per_atom": 16, "cohesive_energy_eV_per_atom": 5.71, "band_gap_eV": 0.0, "states_at_fermi_level_per_eV_per_atom": 0.34, "unenhanced_sommerfeld_coefficient_mJ_per_K2_per_mol_of_atoms": 0.79, "density_g_per_cm3": 3.82, "volume_Å3_per_atom": 22.98, "magnetic_order": "none", "dimensions_of_bonding": 3, "is_polar": false, "nearest_neighbours_Å": {"Zr–S": 2.52}, "neighbours": {"Zr1": "6 S at 2.61 Å and 2 Zr at 3.15 Å [ZrS₆ octahedron]", "Zr2, Zr3, Zr4, Zr5, Zr6 and Zr8": "6 S at 2.52 to 2.66 Å [ZrS₆ octahedron, angles 87 to 94°]", "Zr7": "6 S at 2.55 to 2.65 Å and 1 Zr at 3.15 Å [ZrS₆ octahedron, angles 87 to 94°]", "S1, S4 and S5": "4 Zr at 2.60 to 2.66 Å", "S2, S3, S6, S7, S8, S9, S10, S11 and S12": "3 Zr at 2.52 to 2.59 Å"}, "lowest_mixture_of_other_formulas": [{"formula": "ZrS2", "space_group": "P-3m1", "share_of_atoms": 0.649, "formation_energy_eV_per_atom": -1.793, "structure_is_from": "the Materials Project"}, {"formula": "Zr5S8", "space_group": "R-3m", "share_of_atoms": 0.351, "formation_energy_eV_per_atom": -1.854, "structure_is_by_analogy": true}], "energy_above_that_mixture_meV_per_atom": 16}, "structure": {"cell": {"a": 9.53, "b": 9.534, "c": 11.012, "alpha": 67.29, "beta": 67.23, "gamma": 83.78}, "sites": [["Zr", "1a", 0, 0, 0], ["Zr", "1c", 0, 0.5, 0], ["Zr", "1d", 0.5, 0, 0], ["Zr", "2i", 0.0055, 0.5044, 0.6602], ["Zr", "2i", 0.249, 0.2577, 0.1667], ["Zr", "2i", 0.2505, 0.2561, 0.4959], ["Zr", "2i", 0.2598, 0.2594, 0.8271], ["Zr", "2i", 0.4916, 0.0012, 0.3346], ["S", "2i", 0.0386, 0.7077, 0.0849], ["S", "2i", 0.0368, 0.7044, 0.4175], ["S", "2i", 0.0362, 0.7026, 0.7546], ["S", "2i", 0.2089, 0.0445, 0.0815], ["S", "2i", 0.2109, 0.0447, 0.7499], ["S", "2i", 0.211, 0.0501, 0.4128], ["S", "2i", 0.2853, 0.4574, 0.2527], ["S", "2i", 0.288, 0.4582, 0.9194], ["S", "2i", 0.2906, 0.4583, 0.5818], ["S", "2i", 0.4586, 0.7967, 0.2481], ["S", "2i", 0.4664, 0.7987, 0.5779], ["S", "2i", 0.4653, 0.7986, 0.913]], "relaxed_in": "r²SCAN", "before_relaxation": {"source": "a guess, made by putting other elements into another crystal's structure, and relaxing or resizing it with learned potentials", "space_group": "P-1", "cell": {"a": 9.607, "b": 9.622, "c": 11.072, "alpha": 67.39, "beta": 67.36, "gamma": 83.36}, "sites": [["Zr", "1a", 0, 0, 0], ["Zr", "1c", 0, 0.5, 0], ["Zr", "1d", 0.5, 0, 0], ["Zr", "2i", 0.0036, 0.503, 0.6608], ["Zr", "2i", 0.2485, 0.2571, 0.1676], ["Zr", "2i", 0.2511, 0.2554, 0.4964], ["Zr", "2i", 0.2644, 0.2637, 0.8239], ["Zr", "2i", 0.4917, 0.0023, 0.3346], ["S", "2i", 0.033, 0.7086, 0.0866], ["S", "2i", 0.034, 0.7012, 0.42], ["S", "2i", 0.035, 0.698, 0.756], ["S", "2i", 0.2097, 0.0487, 0.0769], ["S", "2i", 0.2109, 0.0481, 0.7518], ["S", "2i", 0.2135, 0.0525, 0.4115], ["S", "2i", 0.2825, 0.454, 0.2547], ["S", "2i", 0.2847, 0.4572, 0.9217], ["S", "2i", 0.288, 0.4563, 0.5827], ["S", "2i", 0.4588, 0.8001, 0.2461], ["S", "2i", 0.4677, 0.8011, 0.5765], ["S", "2i", 0.4689, 0.7998, 0.9124]]}}, "notes_on_the_results": {"notes": ["Through its 6 S, each Zr shares faces with 0 to 2 Zr, edges with 0 to 6 Zr, and corners with 0 to 12 Zr (Zr–S–Zr 132°).", "The relaxed crystal is itself among the listed phases, one built by analogy with a form of Ti₁₃S₂₄.", "No lower state came from starting with parallel or opposed spins.", "Its Fermi level lies about 0.6 eV above a gap of about 1.1 eV, with 4 electrons between them for every 37 atoms."]}, "run_times": {"relaxation_and_ground_state": ["The learned potential PET-MAD, first guess at the structure, which DFT may not use (37 atoms): 13 s on 4 vCPUs (Intel Xeon).", "r²SCAN single point, 17 runs: from 14 s (37 atoms, 45 k-points, light settings) to 2.6 min (37 atoms, 294 k-points) on 16 vCPUs, summing to 12 min.", "r²SCAN relaxation (37 atoms, 48 k-points, 5 steps): 28 s on 16 vCPUs (AMD EPYC).", "r²SCAN single point with band energies (37 atoms, 4×4×4 k-mesh, bands at 196 k-points): 77 s on 16 vCPUs (AMD EPYC).", "Together these used 3.7 vCPU-hours."]}}